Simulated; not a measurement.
{"formula": "CuInSe2", "space_group": "I-42d", "property": "point defect", "of": {"defect": "interstitial H"}, "method": {"name": "r²SCAN supercell at one k-point, searched from several starting structures in PBEsol, corrected for its size, and set against HSE06's band edges, with the energies of the states that are stable or nearly so from a larger supercell of 128 atoms", "program": "VASP 6.6.1, with our DFT code for the band edges and the permittivity, and pydefect 0.10.1 for the correction", "known_error": "Hydrogen's levels were 0.07 eV from measured ones on average in eight semiconductors; formation energies were 0.5 eV off for Schottky and Frenkel pairs, nearly all in halides, and a like calculation of neutral oxygen vacancies was 0.8 eV off; those tests had no larger supercell and no host whose gap r²SCAN closes."}, "notes": ["Charges from +1 to −1 were calculated, in a supercell of 48 atoms whose images lie 10.9 Å apart. There, at one mean-value k-point, away from Γ, VASP relaxed twelve defect structures with PBEsol, and then, with r²SCAN, the best at each charge that the defect held. A relaxation stops, often at its first step in the second functional, once it is predicted to gain under 4 meV more in the first or 8 meV in the second, and that gain is counted. One that runs out of steps may have up to 50 meV left. The size correction (after Kumagai and Oba) uses a static permittivity of 14.3 to 14.7 by axis, from our DFT code's perturbation theory with r²SCAN. That functional gives this crystal next to no gap, so the permittivity is a rough one, from a coarse k-mesh that avoids the points of high symmetry.", "H₂ is taken as no richer than at 1000 K and 1 bar, and all else is at 0 K.", "The remaining notes are on the crystal's structure and ground state.", "r²SCAN puts Cu's and Ag's filled d levels too high, so such a compound's gap is typically 0.6 to 1.1 eV too narrow, and can close."], "caution": "Some of these results are doubtful; see the notes after them.", "values": {"host_band_gap_eV": 0.76, "stable_charges": [1, 0], "transition_levels": [{"charges": "+1/0", "above_valence_band_eV": 0.75, "below_conduction_band_eV": 0.01, "kind": "shallow donor"}], "formation_energy_with_fermi_level_at_valence_band_top_eV": {"+1": 1.09, "0": 1.84, "-1": 2.81}, "formation_energy_with_fermi_level_in_mid_gap_eV": 1.47, "growth_for_these_energies": {"favours_the_defect": "most", "chemical_potentials_from_elements_at_0_K_eV": {"H": -0.71}, "in_equilibrium_with": ["H₂ gas at 1000 K and 1 bar"]}}, "structure": {"cell": {"a": 5.803, "c": 11.67}, "sites": [["Cu", "4a", 0, 0, 0], ["In", "4b", 0, 0, 0.5], ["Se", "8d", 0.2205, 0.25, 0.125]], "relaxed_in": "r²SCAN", "starting_structure": "a measured one from the Crystallography Open Database"}, "ground_state": {"method": "r²SCAN", "program": "our DFT code", "energy_above_hull_meV_per_atom": 0, "magnetic_order": "none"}, "notes_on_the_results": {"notes": ["Aligned by the mean electrostatic potential, HSE06's valence-band top lies 0.56 eV below r²SCAN's, and its conduction-band bottom 0.15 eV above r²SCAN's, whose gap is 0.04 eV with the supercell's settings. Since its bands meet or nearly do, r²SCAN's edges needn't be the same states as HSE06's, so whatever rests on them is rough. Unless it is said below, a deep level stays put while those edges move, so its depth changes by that edge's shift.", "With r²SCAN, VASP also relaxed the states that are stable or nearly so in a larger supercell, of 128 atoms whose images lie 16.4 Å apart, and corrected them likewise. That changed their energies by +0.02 eV at +1 and −0.03 eV at −1. The results include those changes, while the structures and any other state's energy are the first cell's. Counting from the valence-band top, the first cell alone gave (+1/0) shallow, under 0.01 eV from the conduction-band bottom by a hydrogen-like model.", "The level (+1/0) is shallow: no deeper state of its electron was found by a search that began in PBEsol, and a hydrogen-like model with a calculated band mass of 0.067 free-electron masses binds it by under 0.01 eV. No negative state was found to be stable in the gap (though the crossing (+1/−1) lies only 0.10 eV inside the conduction band).", "At a charge of +1, it has 1 Se at 1.56 Å and 1 Cu at 1.82 Å.", "At a charge of −1 it or the atoms near it can rearrange, but the best such structure that was found misses being stable by 0.21 eV where it comes nearest: it has 2 In at 1.91 Å.", "Only its likeliest places were calculated, so a lower one may have been missed. With so narrow a gap in r²SCAN the bands are far from parabolic, so the band mass is rough, and so is a shallow level's depth. Only the nearest neighbours are listed, so longer bonds may be left out."]}, "run_times": {"this_property": ["Our DFT code, r²SCAN single point (8 atoms, 75 k-points): 8 s on 4 vCPUs (AMD EPYC).", "Our DFT code, HSE06 single point with band energies, 2 runs (8 atoms, 75 k-points): 48 s (bands at 1 k-point) and 62 s (bands at 3 k-points) on 16 vCPUs (AMD EPYC).", "Our DFT code, HSE06 single point (8 atoms, 75 k-points): 34 s on 16 vCPUs (AMD EPYC).", "Our DFT code, r²SCAN single point with band energies (8 atoms, 5×5×5 k-mesh, bands at 4 k-points): 9 s on 4 vCPUs (AMD EPYC).", "Our DFT code, r²SCAN DFPT permittivity and Born charges with their ground state (8 atoms, 75 k-points): 13 min on 4 vCPUs (AMD EPYC).", "Our DFT code, r²SCAN DFPT Γ-point phonons with their ground state (8 atoms, 75 k-points): 11 min on 16 vCPUs (AMD EPYC).", "pydefect, finite-size charge corrections, 14 runs: 2 to 4 s each on 4 vCPUs (Intel Xeon), summing to 35 s.", "Its runs, timed or not, include those on the perfect crystal, and any on an element, but not those behind its hull of competing phases."]}}